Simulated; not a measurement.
{"formula": "RbBrCl6", "space_group": "C2/m", "property": "spin–orbit splittings at the band edges", "method": {"name": "r²SCAN with spin–orbit coupling", "program": "dft", "known_error": "In our tests on 11 semiconductors with no atom heavier than tellurium, r²SCAN's split-off energies were typically 5% under the measured ones (in Carrier and Wei, arXiv:cond-mat/0403409), while its gaps are usually too narrow, and its spin splittings have had only one test against measurement (Sakano et al., arXiv:1205.3005)."}, "notes": ["The bands, and so the gap, were made self-consistent with spin–orbit coupling, with no atom moved.", "The crystal has an inversion, which with time reversal keeps every level twofold, so no band's spins are split.", "Coordinates of k are in the reciprocal axes of the conventional cell.", "The remaining notes are on the crystal's structure and ground state.", "The gap of a halide in r²SCAN+rVV10 is typically 25 to 35% too narrow, by our tests."], "structure": {"cell": {"a": 7.978, "b": 11.219, "c": 5.718, "beta": 105.96}, "sites": [["Rb", "2a", 0, 0, 0], ["Br", "2d", 0, 0.5, 0.5], ["Cl", "4i", 0.2189, 0, 0.5764], ["Cl", "8j", 0.1767, 0.3019, 0.8638]], "relaxed_in": "r²SCAN+rVV10", "starting_structure": "a calculated one from the Alexandria database"}, "values": {"r²SCAN_gap_without_the_coupling_eV": 2.13, "r²SCAN_gap_with_the_coupling_eV": 2.11, "valence_top_at": "zone-boundary point k = (0, 1, 0)", "conduction_bottom_at": "near k = (0.25, 1, −0.13)", "valence_spin_splitting_meV": 0, "valence_spin_splitting_coefficient_α_eV_Å": 0, "conduction_spin_splitting_meV": 0, "conduction_spin_splitting_coefficient_α_eV_Å": 0}, "ground_state": {"method": "r²SCAN+rVV10", "program": "dft", "energy_above_hull_meV_per_atom": 40, "magnetic_order": "none"}, "notes_on_the_results": {"notes": ["Without the coupling, neither edge is a threefold level that lies clear of the other bands, so no split-off energy is given."]}, "run_times": {"this_property": ["r²SCAN single point, 2 runs (8 atoms): 4 s (40 k-points) and 9 s (160 k-points) on 4 vCPUs (AMD EPYC).", "r²SCAN single point with band energies, 3 runs (8 atoms, 40 k-points): from 5 s (bands at 20 k-points) to 10 s (bands at 33 k-points) on 4 vCPUs (AMD EPYC), summing to 25 s.", "r²SCAN+SOC single point with band energies (8 atoms, 40 k-points, with a search for the band edges over many further k-points): 32 s on 16 vCPUs (Intel Xeon).", "Together these used 11 vCPU-minutes."]}}